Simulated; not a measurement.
{"formula": "Sr2ZrSe4", "space_group": "Pbam", "property": "band gap", "method": {"name": "HSE06, without phonons or spin–orbit coupling, but for the values that name the coupling", "program": "dft", "known_error": "In our tests on 150 semiconductors to which it gave 1 to 4 eV, HSE06 missed the measured gap by 0.3 eV on average, and was up to about 1 eV too narrow in ionic ones."}, "structure": {"cell": {"a": 7.644, "b": 12.367, "c": 4.166}, "sites": [["Sr", "4g", 0.0935, 0.319, 0], ["Zr", "2b", 0, 0, 0.5], ["Se", "4g", 0.2254, 0.0508, 0], ["Se", "4h", 0.1215, 0.7995, 0.5]], "relaxed_in": "r²SCAN+rVV10", "starting_structure": "a calculated one from the Alexandria database"}, "values": {"band_gap_eV": 1.65, "gap_type": "direct", "valence_top_at": "Γ", "conduction_bottom_at": "Γ", "least_direct_gap_eV": 1.65, "band_gap_with_spin_orbit_eV": 1.6}, "ground_state": {"method": "r²SCAN+rVV10", "program": "dft", "energy_above_hull_meV_per_atom": 34, "band_gap_eV": 1.19, "magnetic_order": "none"}, "notes_on_the_results": {"notes": ["The gap with spin–orbit coupling is HSE06's, less the 0.05 eV that the coupling takes from the gap in r²SCAN on this structure."]}, "run_times": {"this_property": ["HSE06 single point with band energies (14 atoms, 48 k-points, bands at 1 k-point): 23 s on 32 vCPUs (AMD EPYC).", "r²SCAN single point, 2 runs (14 atoms): 15 s (30 k-points) and 29 s (135 k-points) on 4 vCPUs (AMD EPYC).", "r²SCAN single point with band energies (14 atoms, 30 k-points, bands at 66 k-points): 9 s on 16 vCPUs (AMD EPYC).", "r²SCAN single point with band energies (14 atoms, 30 k-points, bands at 20 k-points): 23 s on 4 vCPUs (AMD EPYC).", "r²SCAN+SOC single point with band energies (14 atoms, 30 k-points, with a search for the band edges over many further k-points): 40 s on 16 vCPUs (AMD EPYC).", "Together these used 30 vCPU-minutes.", "Of these, the runs added for a study of the band edges with spin–orbit coupling (methods run: r²SCAN, r²SCAN+SOC) used 18 vCPU-minutes.", "A calculation may also rest on runs that weren't added for it."]}}